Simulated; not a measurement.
{"formula": "Ba3LaIrO6", "space_group": "R-3c", "property": "surface energy and band edges", "of": {"face": "(0 1 -1 2)", "termination": "half a plane of BaLa, with O at 0.66 Å beneath it as cut"}, "method": {"name": "r²SCAN on a slab, with HSE06 for the band edges that are marked so", "program": "dft", "known_error": "In our tests on ten faces, ionisation energies were on average 0.4 eV off in HSE06 and 0.8 in r²SCAN, and up to 1.1 and 1.7 too low (MgO), and seven faces' affinities 0.3 and 0.4 eV off on average, and up to 0.9 and 1.2; the surface energy is untested."}, "notes": ["The band edges are the crystal's own, and leave out the face's states in the gap.", "The cut leaves half of one plane on each side, and a face that ends in a whole plane can have very different values.", "The cut breaks 16.1 Ba–O (2.73 to 2.88 Å) and 8.1 La–O (2.42 Å) bonds per nm², for the two new faces together.", "The slab is bare and stoichiometric. A learned potential (PET-OMat) chose its cut and starting positions, from which r²SCAN relaxed it, with its middle held. A reconstruction may have been missed.", "The remaining notes are on the crystal's structure and ground state.", "In our tests on compounds of Rh, Ir, Pd, Pt or Au with oxygen or a halogen, the gap in r²SCAN was typically 30 to 50% narrower than HSE06's, which may itself be too wide.", "With spin–orbit coupling a gap in r²SCAN is usually too narrow, so it needn't be nearer the real one than the gap without."], "caution": "Some of these results are doubtful; see the notes after them.", "values": {"surface_energy_J_per_m2": 1.24, "ionisation_energy_eV": 1.13, "electron_affinity_eV": -0.74, "ionisation_energy_hse06_eV": 1.51, "electron_affinity_hse06_eV": -1.41, "gap_at_face_eV": 0.18, "empty_surface_states_below_conduction_bottom_eV": 1.7, "tensile_surface_stress_averaged_over_directions_N_per_m": 0.5, "outer_atoms_move_out_from_slab_middle_A": {"Ba": -0.13, "La": -0.04}}, "structure": {"cell": {"a": 10.361, "c": 11.956}, "sites": [["Ba", "18e", 0.3687, 0, 0.25], ["La", "6a", 0, 0, 0.25], ["Ir", "6b", 0, 0, 0], ["O", "36f", 0.0203, 0.174, 0.3932]], "relaxed_in": "r²SCAN", "starting_structure": "a guess, made by putting other elements into another crystal's structure, and relaxing or resizing it with learned potentials", "slab": {"atoms": 110, "thickness_A": 24.9, "surface_cell": {"a": 7.19, "b": 10.36, "gamma": 90.0}}}, "ground_state": {"method": "r²SCAN", "program": "dft", "energy_above_hull_meV_per_atom": 0, "magnetic_order": "none"}, "notes_on_the_results": {"notes": ["The ionisation energy lies outside the usual range, so it may be wrong.", "HSE06 changes the step in potential across the face by 0.4 eV, far more than usual, so its band edges are less sure.", "The values leave out spin–orbit coupling, which takes the crystal's gap from 1.88 to 1.75 eV, and can move both band edges.", "Another cut of this face, which the learned potential puts about as low or lower, wasn't calculated to the end or failed a check."]}, "run_times": {"this_property": ["The learned potential PET-OMat, first guess at the structure, which DFT may not use (22 atoms): 9 s on 4 vCPUs (AMD EPYC).", "The learned potential PET-OMat, screening and relaxations of candidate slabs, 4 runs: from 72 s (at most 128 atoms, 1 face) to 8.8 min (at most 128 atoms, 12 faces) on 16 vCPUs (AMD EPYC), summing to 19 min.", "r²SCAN relaxation in a fixed cell, 6 runs (cell with vacuum): from 2.6 min (44 atoms, 6 k-points, 5 steps) to 75 min (132 atoms, 8 k-points, 6 steps) on 16 vCPUs (AMD EPYC), summing to 2.6 h.", "r²SCAN single point, 14 runs: from 35 s (44 atoms, 40 k-points) to 40 min (66 atoms, 64 k-points, cell with vacuum) on 16 vCPUs, summing to 80 min.", "r²SCAN single point, 5 runs: from 16 s (22 atoms, 36 k-points) to 89 s (44 atoms, 4 k-points, cell with vacuum) on 4 vCPUs, summing to 3.9 min.", "r²SCAN single point (110 atoms, 48 k-points, cell with vacuum): 23 min on 32 vCPUs (AMD EPYC).", "r²SCAN single point with band energies, 3 runs (bands at 17 k-points, cell with vacuum): from 3.0 min (66 atoms, 9 k-points) to 20 min (132 atoms, 8 k-points) on 16 vCPUs (AMD EPYC), summing to 41 min.", "r²SCAN single point with band energies, 2 runs (22 atoms, bands at 1 k-point): 14 s (3×3×3 k-mesh) and 17 s (32 k-points) on 4 vCPUs (Intel Xeon).", "HSE06 single point with band energies (22 atoms, 32 k-points, bands at 2 k-points): 2.4 min on 16 vCPUs (AMD EPYC).", "HSE06 single point (44 atoms, 4 k-points, cell with vacuum): 17 min on 16 vCPUs (Intel Xeon).", "HSE06 single point (66 atoms, 6 k-points, cell with vacuum): 66 min on 32 vCPUs (AMD EPYC).", "HSE06 single point, unfinished (88 atoms, 6 k-points, cell with vacuum): 5.0 h on 32 vCPUs (Intel Xeon).", "Together these used 291 vCPU-hours.", "These runs were for 5 cuts of its faces together."]}}